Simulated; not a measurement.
{"formula": "Ho3Os4Ge13", "space_group": "Pm-3n", "property": "Mössbauer parameters", "of": {"nucleus": "189Os"}, "method": {"name": "r²SCAN", "program": "our DFT code", "known_error": "These runs use's own PAW data, which differ from the ground state's."}, "notes": ["The parameters are for atoms at rest. Velocities are for the γ ray of 36.2 keV. The coupling is eQVzz, for the ground level's tabulated quadrupole moment Q of +860 mb (Stone, IAEA, INDC(NDS)-0833, 2021).", "The isomer shift is against a source of ¹⁸⁹Ir, from the density at the nucleus by a straight line that is fitted to the measured shifts of 5 sites. So few sites, none of them in an alloy, make the known error itself unsure, and three of them are complex ions, which we calculated in salts of our own choice. We haven't compared this nucleus's calculated couplings with measured ones. Any hyperfine field from the 4f moments of Ho is left out.", "Spin–orbit coupling is left out, which can move the gradients at and beside Os. In our tests it moved some heavy elements' by next to nothing, and Bi's in Bi₂Se₃ by over half.", "The remaining notes are on the crystal's structure and ground state.", "Ho is calculated as trivalent, with its 4f electrons held in the core, so their moment and levels are left out. Its PAW file is pslibrary's, regenerated with an added f projector that was set by agreement with VASP.", "The ground state's values with spin–orbit coupling are our DFT code's without it, plus the changes that VASP finds in r²SCAN, since our DFT code can't add it with our PAW files that hold 4f electrons in the core."], "values": {"sites": {"Os": {"isomer_shift_mm_per_s": 0.31, "quadrupole_coupling_mm_per_s": 2.28, "Vzz_1e21_V_per_m2": 3.2, "asymmetry": 0, "Vzz_axis": "along ⟨111⟩"}}}, "structure": {"cell": {"a": 9.004}, "sites": [["Ho", "6c", 0.25, 0, 0.5], ["Os", "8e", 0.25, 0.25, 0.25], ["Ge", "2a", 0, 0, 0], ["Ge", "24k", 0, 0.1438, 0.296]], "relaxed_in": "r²SCAN", "starting_structure": "a calculated one from the Materials Project"}, "ground_state": {"method": "r²SCAN", "program": "our DFT code", "energy_above_hull_meV_per_atom": 31, "magnetic_order_without_4f_moments": "none"}, "notes_on_the_results": {"notes": ["By Löwdin's projections in our DFT code, Os's d orbitals hold 7.23 electrons, and dxy + dx²−y² − (dxz + dyz)/2 − dz² is +0.15, with z along the axis of Vzz. These counts move charge from anions to cations, so they compare only between sites with like neighbours, and to about 0.03 electron. A positive imbalance makes Vzz more positive, but uneven p orbitals, which aren't counted, often outweigh it."]}, "run_times": {"this_property": ["Our DFT code, r²SCAN single point with electric field gradients (40 atoms, 128 k-points): 3.0 min on 4 vCPUs (Intel Xeon).", "Our DFT code, r²SCAN single point with electric field gradients on a coarser k-mesh as a check (40 atoms, 5×5×5 k-mesh): 2.2 min on 4 vCPUs (Intel Xeon).", "Our DFT code, r²SCAN single point (40 atoms, 128 k-points): 47 s on 16 vCPUs (Intel Xeon).", "Together these used 33 vCPU-minutes."]}}